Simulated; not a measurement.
{"formula": "U3Si", "space_group": "I4/mcm", "property": "optical response and colour of a metal", "method": {"name": "r²SCAN", "program": "dft", "known_error": "In our tests on 21 metals, its reflectance near 633 nm missed the measured one by 4 percentage points in the median, but by 19 to 28 in copper, TiN and AuAl₂, and in an earlier test by 38 in VN."}, "notes": ["The spectrum is that of independent particles, without local fields or spin–orbit coupling. The free electrons' damping isn't calculated, but taken as 0.1 eV. The transitions between bands are smeared by 0.1 eV, and their lifetimes, which would smooth peaks and dips, are left out.", "A reflectance is a flat surface's at normal incidence, and the colour is that of its mirror reflection in daylight. They and ε are means over polarisations. The film is free-standing and has that mean ε, and the sunlight is AM1.5G. The sphere is far smaller than the wavelength, and a value for a range is a mean over photon energy.", "These are the figures of the magnetic order that is given, and can change much with that order. The plasma energy and colour can be far off if the moments are false. Correlation, which makes the electrons of a narrow f band heavier, is left out, so the real plasma energies are probably lower. r²SCAN misplaces the f levels of uranium, so the transitions from or to them are unreliable.", "The lowest plasmon is taken as the first energy at which ε₁ rises through zero with an ε₂ under 2, or under 5 if that zero is sharp. The strongest peak of energy loss can lie far higher. Over 8 eV ε₁ often grazes zero, so the plasmon can be many eV wide, and another zero could have counted. Its energy hasn't been tested against measurement.", "The remaining notes are on the crystal's structure and ground state.", "A partly filled 5f shell has several states in r²SCAN, and a calculation can end in one that is up to 0.1 eV per atom above the lowest, with another gap and another ranking of the magnetic orders. In our tests, r²SCAN's volumes for metals with moments on uranium ran from 4% too small to 7% too large.", "DFT can miss strong correlation in the 5f bands of uranium, so the real states at the Fermi level may be quite different.", "r²SCAN can give a metal moments that are too large, or that the real one lacks, and can choose the wrong order."], "caution": "The crystal's structure or ground state is in some doubt; see the notes after the results.", "structure": {"cell": {"a": 5.971, "c": 8.553}, "sites": [["U", "4b", 0, 0.5, 0.25], ["U", "8h", 0.2199, 0.7199, 0], ["Si", "4a", 0, 0, 0.25]], "relaxed_in": "r²SCAN", "starting_structure": "a measured one from the Crystallography Open Database"}, "values": {"unscreened_plasma_energy_of_free_electrons_eV": 3.41, "least_unscreened_plasma_energy_over_polarisations_eV": 3.2, "polarisation_of_plasmon_and_onset": "along c", "lowest_plasmon_eV": 15.79, "interband_onset_eV": null, "reflectance_percent": {"450 nm": 60, "550 nm": 64, "633 nm": 66, "650 nm": 67}, "permittivity_at_633_nm": {"ε1": -8.8, "ε2": 34}, "interband_ε2": {"0.5 eV": 118, "0.75 eV": 98, "1 eV": 92, "1.25 eV": 72, "1.5 eV": 54, "2 eV": 33, "3 eV": 23, "5 eV": 14}, "plasmonic_quality_−ε1/ε2_at_633_nm": 0.26, "colour_CIELAB": {"L*": 84, "a*": 1, "b*": 3, "C*": 3}, "sunlight_absorbed_by_an_opaque_piece_percent": 31, "daylight_through_a_10_nm_film_percent": 13, "width_of_hyperbolic_range_eV": 0.0, "absorption_of_a_small_sphere_in_water_um2_per_um3": {"400 to 700 nm": 9.5, "700 to 1350 nm": 2.4}, "mean_interband_ε2_from_800_to_2500_nm": 85}, "ground_state": {"method": "r²SCAN", "program": "dft", "energy_above_hull_meV_per_atom": 5, "magnetic_order": "ferromagnetic"}, "notes_on_the_results": {"notes": ["The free electrons' plasma energy is 3.41 eV (3.2 across c and 3.8 along c). The plasmon is given for light polarised along c, where the crystal conducts best. That polarisation's ε₁ first rises through zero at 3.69 eV, but with an ε₂ of 18 that is too damped to count as a plasmon. The lowest zero that is sharp, or has little loss, is the plasmon at 15.79 eV.", "For light polarised along c, the ε₂ of the transitions between bands is already over 1 at 0.3 eV, the lowest energy that is looked at, so no onset is given. A clear window, in which it stays under 1 just above the plasmon, is looked for only where the plasmon lies under 5 eV.", "The absorption of a small sphere of it in water has no strong, clear peak between 0.5 and 5 eV, but rises to 37 μm² per μm³ by 5 eV. The sphere's plasmon needs ε₁ near −3.5 and a small ε₂.", "From 0.39 eV to 1.06 eV, ε₁ is negative for one polarisation and positive for another, and that is the widest of several such stretches. But to count as hyperbolic it has to be larger in size than ε₂ in both, and no such range is 0.05 eV wide. Within that stretch it comes nearest at 0.60 eV, where ε is 26 + 103i across c and −30 + 119i along c.", "The remaining notes are on the crystal's structure and ground state.", "The ground state's moments on uranium are the spins alone, without the orbital moments that spin–orbit coupling brings. The real moments on uranium, and their order, may be quite different, and in many such metals they vanish."]}, "run_times": {"this_property": ["r²SCAN single point with independent-particle optics (8 atoms, 600 k-points, 117 empty bands, spin-polarised): 33 min on 4 vCPUs (AMD EPYC)."]}}